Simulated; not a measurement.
{"formula": "GdBiO3", "space_group": "R-3", "property": "refractive index and optical absorption", "method": {"name": "r²SCAN by independent particles, moved to HSE06's gap, without excitons, local fields, phonons or spin–orbit coupling", "program": "dft", "known_error": "We have no test on magnets, and in our tests on 54 other crystals with direct gaps over 1.2 eV, it missed the refractive index measured below the gap by 3% on average."}, "notes": ["In a magnet one shift for all transitions is crude, and those within an ion's own shell, which colour many such crystals, are missing. If p, d or f levels of Bi form a band edge, spin–orbit coupling mixes them, which can brighten a weak or forbidden transition, though not one that parity forbids, and can shrink the spread between polarisations. r²SCAN misplaces the f levels of Gd, so the transitions from or to them are unreliable.", "Spin–orbit coupling, which is left out, narrows the band gap by an estimated 0.21 eV, and may move the onsets by as much.", "The onsets share the error of HSE06's gap. In our tests on 56 compounds of Tl, Pb or Bi, HSE06 without spin–orbit coupling missed the measured gap by 0.5 eV on average, and was usually too wide.", "Coordinates of k are in the reciprocal axes of the conventional cell.", "The remaining notes are on the crystal's structure and ground state.", "With spin–orbit coupling a gap in r²SCAN is usually too narrow, so it needn't be nearer the real one than the gap without.", "r²SCAN can choose the wrong magnetic order, or give one to a crystal that really has none."], "values": {"refractive_index_at_long_wavelengths": 2.21, "electronic_permittivity": 4.88, "refractive_index_at_589_nm": 2.28, "refractive_index_at_589_nm_by_polarisation": {"across c": 2.29, "along c": 2.25}, "birefringence_at_long_wavelengths": 0.036, "birefringence_at_589_nm": 0.04, "abbe_number": 24, "onset_of_direct_absorption_at_1_per_μm_eV": 4.06, "onset_above_band_gap_eV": 0.17, "onset_of_direct_absorption_at_10_per_μm_eV": 4.75, "direct_absorption_at_589_nm_per_μm": 0, "efficiency_of_an_ideal_solar_cell_0.5_μm_thick_by_direct_absorption_percent": 0.0}, "structure": {"cell": {"a": 6.103, "c": 14.778}, "sites": [["Gd", "6c", 0, 0, 0.1365], ["Bi", "6c", 0, 0, 0.3562], ["O", "18f", 0.0405, 0.2867, 0.7454]], "relaxed_in": "r²SCAN", "starting_structure": "a calculated one from the Alexandria database"}, "ground_state": {"method": "r²SCAN", "program": "dft", "energy_above_hull_meV_per_atom": 81, "magnetic_order": "antiferromagnetic"}, "notes_on_the_results": {"notes": ["Every transition is moved up by 0.76 eV, which makes the least direct gap 3.89 eV, as in HSE06. That is also its band gap.", "The transition across r²SCAN's least direct gap, at the zone-boundary point k = (0, 0, 1.5), is weak: its Kane energy 2|p|²/m is 0.18 eV, as a mean over polarisations (0.00 across c and 0.55 along c). The first transition at that point whose mean Kane energy is 1 eV or more lies 2.15 eV higher.", "Some polarisation reaches 1 per μm at 4.00 eV, and at 4.53 eV all of them do, a spread of 0.53 eV. By axis, it is first reached at 4.53 eV across c and 4.00 eV along c.", "Up to 11 eV, the mean ε₂, smoothed, has a peak of 8.7 at 6.2 eV.", "The remaining notes are on the crystal's structure and ground state.", "Without spin–orbit coupling, a wide gap in r²SCAN of an oxide of Bi is typically within about 10% of the measured edge of absorption."]}, "run_times": {"this_property": ["HSE06 single point with band energies (10 atoms, 3×3×3 k-mesh, bands at 4 k-points, spin-polarised): 24 s on 16 vCPUs (AMD EPYC).", "r²SCAN single point with independent-particle optics, 2 runs (10 atoms, 6×6×6 k-mesh, spin-polarised): 86 s (1 k-point for the optics, 42 empty bands) and 11 min (58 empty bands) on 4 vCPUs (AMD EPYC).", "Together these used 56 vCPU-minutes."]}}